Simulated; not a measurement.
{"step": "cyclo[CH(SiCl2)CHCHCHCH]* → (Cp)* + SiCl2*", "abbreviations": {"Cp": "cyclopentadienyl, C5H5"}, "face": "hexagonal MoSi₂(10-11)", "about": "Part of a network of reactions for the thermal atomic layer deposition of MoSi2 on itself. The slab was cut from the crystal at rev-vdW-DF2's lattice (a = 4.612, c = 6.600 Å), and is 6.8 Å thick, with its lowest 45% of atoms held and Si outermost. In rev-vdW-DF2 it had the lowest surface energy, by only 0.7%, of 24 endings of 6 low-index faces that aren't polar, each in its smallest cell, at chemical potentials midway between those of the film's equilibria with its two neighbouring solids. In rev-vdW-DF2's tests of this slab with Cl, CO and an adatom, a finer k-mesh than the energies' moved an energy of adsorption by up to 0.02 eV (1.5%), a wider cell (where the site was the same) by 0.02 eV (1.3%), and more held layers by 0.03 eV (2.0%), where the percentages are of those energies' mean size. The solid MoSi2 of a cycle's reactions is the usual form, against which this one's static energy is +0.028 eV an atom in rev-vdW-DF2. The film is taken to be this form of the crystal, though it may grow in another, or be amorphous.", "method": "Plane-wave PAW DFT in our DFT code. rev-vdW-DF2 made the structures and vibrations, from starts that learned potentials proposed, and r²SCAN+rVV10, optB88-vdW and RPBE are single points on those structures. optB88-vdW is close kin to rev-vdW-DF2, so their agreement shows little, and RPBE has no dispersion, so it binds large fragments too weakly. A star marks what is adsorbed. Each fragment is alone in its cell on a clean face, where a film that grows is crowded and rough. Energies are electronic, with no zero-point energy unless they say so. The slab is Mo18Si42, with its lowest 27 atoms held, in a cell of 1.07 nm² by 22.5 Å, with a dipole correction. Its k-mesh is 2×2 shifted for structures and 3×3 for energies, which are extrapolated from a Gaussian smearing of 0.2 eV. Each energy had a search for lower electronic states. rev-vdW-DF2's also tested for a magnet, and the other methods have spin only where it found one. Wavenumbers are with the slab held still, so by the reduced mass the stretch of a bond to one of its atoms is too low, by up to about half where that atom is much the lighter. Reactants and products are each at their lowest found, and apart, from runs that aren't among those timed here. Atoms count as bonded within 1.22 times the sum of their covalent radii plus 0.1 Å, and hollows of different stacking aren't told apart.", "search": "The learned potential PET-MAD began 18 scans and 40 guesses with the bonds half made, and refined the lowest, which it also tried at 24 other places. Another learned potential climbed from 32 copies of the lowest tops. DFT tried 1 of the lowest paths, and a lower one may exist. Moves between sites and conformers are taken to be faster than the step. One calculator jumped between all these structures, which is the likely cause of any warning on its trajectory's energy.", "known_errors": ["Against 15 barriers of small molecules on Ru, Rh, Ir and NiAl, derived from measurements (three are those of functionals that match molecular beams, one of them RPBE), the mean absolute error was 0.41 eV (46% of the mean size) in rev-vdW-DF2, 0.50 (55%) in r²SCAN+rVV10, 0.35 (39%) in optB88-vdW and 0.16 (18%) in RPBE. On average rev-vdW-DF2 put the 7 from the gas 0.56 eV (77%) too low, the 5 splittings on the surface 0.29 eV (31%) too low and the 3 recombinations 0.28 eV (22%) too high. In rev-vdW-DF2, 29 differences between them of over 0.2 eV (0.87 on average) were 58% off, and 86% had the right sign. So rev-vdW-DF2 missed our pass mark (0.2 eV and 25%, with differences under 50% off and 85% right in sign). RPBE met it. Trends between faces are barely tested. No measured case had a halogen, a precursor or a large ligand, or was on Mo or a silicide.", "A random 162 steps were searched again on PET-MAD alone, about three times as hard and from another seed. In rev-vdW-DF2 its top was over 0.1 eV lower (about 14% of a typical barrier) in 24, and that much higher in 11. Only 10 of the lower ones were converged saddles that lead to the products, and those were at most 0.5 eV lower.", "As a test of the program alone, VASP made r²SCAN+rVV10 single points on the same structures for 1099 steps of smaller fragments without spin. Its barriers differed from our DFT code's by a mean 0.004 eV (0.6% of their mean size), and by at most 0.03."], "outcome": "The top is a saddle that was converged on DFT's forces, with a negative curvature along its mode. DFT relaxations from its two sides gave the structures before and after it. Those could stop at 0.05 eV/Å, so either may be a shelf and no true minimum.", "top_above_the_reactants_eV": {"rev-vdW-DF2": 1.08, "r²SCAN+rVV10": 1.17, "optB88-vdW": 1.08, "RPBE": 0.95, "range": "0.22 eV, 21% of their mean size (0.09 eV without RPBE)"}, "reaction_energy_eV": {"rev-vdW-DF2": 0.44, "r²SCAN+rVV10": 0.46, "optB88-vdW": 0.4, "RPBE": 0.19, "range": "0.27 eV, 72% of their mean size (0.06 eV without RPBE)", "signs": "agree"}, "rates": {"about": "By transition-state theory, at kT/h over the highest in free energy of the top and the two sides, with no tunnelling, diffusion or count of equivalent paths. Where two fragments meet, a constant is per site, and is to be multiplied by both coverages. The adsorbate's atoms vibrate harmonically on a rigid slab, with imaginary modes and those under 50 cm⁻¹ raised to that, which understates the entropy of what is loosely bound.", "°C": [200, 300, 400], "forward": {"rev-vdW-DF2_zero_point_change_to_the_top_eV": -0.05, "rev-vdW-DF2_prefactor_over_the_top_at_300_°C_per_s": "3.1e+13", "log10_rate_constant_per_s": {"rev-vdW-DF2": [2.4, 4.4, 5.8], "r²SCAN+rVV10": [1.4, 3.6, 5.1], "optB88-vdW": [2.4, 4.4, 5.8], "RPBE": [3.8, 5.5, 6.8], "range": [2.4, 1.9, 1.7], "range_without_RPBE": [1.0, 0.8, 0.7]}}, "backward": {"rev-vdW-DF2_zero_point_change_to_the_top_eV": -0.02, "rev-vdW-DF2_prefactor_over_the_top_at_300_°C_per_s": "1.3e+12", "log10_rate_constant_per_s": {"rev-vdW-DF2": [5.5, 6.7, 7.5], "r²SCAN+rVV10": [4.7, 6.0, 6.9], "optB88-vdW": [5.1, 6.4, 7.2], "RPBE": [4.2, 5.6, 6.5], "range": [1.3, 1.1, 1.0], "range_without_RPBE": [0.8, 0.7, 0.6]}}}, "in_rev-vdW-DF2": {"apart": {"cyclo[CH(SiCl2)CHCHCHCH]*": "Si to 1 Mo and 1 Si; C to 1 Si (×2)", "(Cp)*": "C to 1 Si (×2)", "SiCl2*": "Si to 1 Mo and 1 Si"}, "along_the_path": {"before": {"eV_against_the_top_on_the_structures_mesh": -1.04, "parting_Si2–C4_Å": 1.92, "bonded": "Si to 1 Mo and 1 Si; C to 1 Si (×2)"}, "top": {"eV_against_the_top_on_the_structures_mesh": 0.0, "parting_Si2–C4_Å": 2.8, "bonded": "Si to 1 Mo and 1 Si; C to 1 Si (×2)"}, "after": {"eV_against_the_top_on_the_structures_mesh": -0.14, "parting_Si2–C4_Å": 3.42, "bonded": "Si to 1 Mo and 2 Si; C to 1 Si (×2)"}}, "at_the_top": {"bonds_to_the_slab_Å": {"Si2–Mo(s)": [2.5], "Si2–Si(s)": [2.5], "C10–Si(s)": [1.96], "C12–Si(s)": [2.07]}, "own_bonds_Å": {"Cl1–Si2": 2.14, "Si2–Cl3": 2.12, "C4–C6": 1.41, "C6–C8": 1.38, "C8–C10": 1.47, "C4–C12": 1.46, "C10–C12": 1.53}, "bader_charge_e": -1.07, "bader_charges_e": {"Cl1": -0.74, "Si2": 1.22, "Cl3": -0.73, "C4": -0.09, "C6": -0.01, "C8": -0.05, "C10": -0.57, "C12": -0.43}, "work_function_eV": {"clean": 5.07, "with_it": 4.63}, "d_band_centre_of_the_bonded_atoms_when_clean_eV": -0.1, "largest_move_of_a_slab_atom_Å": 0.23, "wavenumbers_cm-1": "193i 53 65 71 89 123 132 138 161 174 223 256 331 426 468 561 628 729 754 782 814 867 910 914 949 971 1026 1061 1087 1174 1223 1303 1397 1434 2949 3013 3103 3123 3138", "structure_Å": "Cl1 0.00 0.00 2.17; Si2 -0.16 1.91 1.23; Cl3 0.76 3.09 2.74; C4 -2.53 2.01 2.71; H5 -1.74 1.50 3.26; C6 -2.91 3.34 2.91; H7 -2.30 4.09 3.43; C8 -4.17 3.56 2.39; H9 -4.72 4.50 2.41; C10 -4.67 2.33 1.74; H11 -5.66 1.97 2.07; C12 -3.53 1.32 1.91; H13 -3.83 0.31 2.23; Mo(s) -0.95 2.36 -1.09; Si(s) 1.60 1.64 -0.53; Si(s) -4.90 2.88 -0.12; Si(s) -2.84 0.90 0.00"}}, "run_times": ["a search for a fragment's poses with the learned potential PET-MAD (73 atoms): 520 s on 16 vCPUs (Intel Xeon).", "a search for a step's saddles with the learned potential PET-MAD (73 atoms): 584 s on 16 vCPUs (AMD EPYC).", "rev-vdW-DF2 search for a saddle and its ends in our DFT code, with the learned potential PET-MAD choosing the steps (73 atoms): 598 s on 16 vCPUs (Intel Xeon).", "rev-vdW-DF2 relaxation of a slab in our DFT code (60 atoms): 35 s on 16 vCPUs (Intel Xeon).", "rev-vdW-DF2 single point on a slab in our DFT code, with a search for lower electronic states, 3 runs (60 to 73 atoms): 17 to 450 s each on 16 vCPUs (AMD EPYC, Intel Xeon).", "r²SCAN+rVV10 single point on a slab in our DFT code, with a search for lower electronic states, 2 runs (60 to 73 atoms): 58 to 61 s each on 16 vCPUs (AMD EPYC).", "optB88-vdW single point on a slab in our DFT code, with a search for lower electronic states, 2 runs (60 to 73 atoms): 57 to 101 s each on 16 vCPUs (AMD EPYC, Intel Xeon).", "RPBE single point on a slab in our DFT code, with a search for lower electronic states, 2 runs (60 to 73 atoms): 30 to 34 s each on 16 vCPUs (Intel Xeon).", "searches for saddles and their ends with a learned potential, and not DFT (73 atoms): 20 s on one shared H100.", "rev-vdW-DF2 force constants of an adsorbate by finite differences in our DFT code, 3 runs (73 atoms): 246 to 420 s each on 16 vCPUs (AMD EPYC, Intel Xeon)."]}